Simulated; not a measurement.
{"material": "amorphous Ge₁₉Te₇₄S₇", "nominal_atomic_percent": {"Ge": 19.0, "S": 7.0, "Te": 74.0}, "how_its_cells_were_made": "A learned potential (a NEP) cooled 6 melts of about 100 atoms (starting temperature 1200 K) at 0.7 K/ps, under 0.3 GPa, and another, PET-MAD, annealed them. VASP, in r²SCAN+rVV10 without spin, then relaxed each glass's atoms and volume at 0 K. The melts were cooled under a load, which was chosen to bring six trial glasses near their measured densities. So fast a quench leaves more disorder than a real glass has, and the composition may really crystallise or unmix.", "cell": "Number 5 of 6. One cell's values scatter about the glass's.", "atoms_in_the_cell": {"Ge": 19, "S": 7, "Te": 74}, "structure": {"method": "A learned potential's quench, last relaxed in r²SCAN+rVV10 by our DFT code.", "cubic_cell_side_angstrom": 15.117, "positions_angstrom": {"Ge": [[5.65, 9.61, 0.17], [9.79, 11.62, 7.41], [3.83, 15.08, 13.04], [6.04, 5.13, 7.28], [11.52, 5.15, 2.02], [5.28, 2.86, 14.49], [14.84, 13.79, 9.4], [3.38, 7.71, 6.61], [6.9, 9.34, 5.05], [12.25, 10.86, 13.6], [2.75, 10.02, 13.0], [8.71, 8.95, 1.9], [2.97, 4.99, 9.19], [14.12, 10.43, 10.78], [5.76, 8.94, 12.12], [9.59, 8.1, 12.08], [12.43, 3.18, 5.77], [9.7, 7.4, 14.44], [11.79, 9.7, 10.02]], "S": [[3.54, 1.46, 14.71], [4.22, 8.15, 13.57], [13.77, 11.99, 12.37], [5.0, 5.94, 9.15], [10.62, 8.94, 0.66], [7.05, 10.15, 13.48], [10.96, 9.75, 7.93]], "Te": [[5.74, 13.3, 13.23], [5.57, 2.58, 7.14], [0.45, 0.38, 11.27], [8.85, 11.36, 4.98], [8.63, 5.17, 7.51], [6.94, 8.9, 7.68], [13.77, 6.39, 2.44], [13.45, 10.52, 3.13], [11.78, 0.8, 13.69], [0.88, 11.44, 9.33], [2.02, 3.61, 2.05], [1.24, 6.66, 8.18], [14.16, 2.42, 0.2], [5.11, 4.28, 12.38], [13.27, 7.58, 5.01], [3.26, 14.36, 6.98], [14.73, 2.59, 4.47], [11.47, 7.13, 10.59], [3.81, 8.75, 2.43], [9.46, 5.47, 3.54], [2.87, 2.82, 7.7], [4.0, 11.85, 14.9], [4.18, 10.27, 10.64], [9.53, 4.05, 11.8], [12.24, 13.41, 9.81], [10.66, 14.73, 3.9], [2.6, 1.44, 4.06], [4.33, 1.23, 10.74], [7.66, 1.82, 14.69], [12.11, 2.23, 8.17], [10.99, 5.18, 14.57], [10.09, 2.32, 4.53], [14.8, 2.56, 8.8], [5.9, 1.96, 3.43], [13.38, 8.5, 14.1], [5.91, 14.33, 5.56], [11.86, 2.56, 2.04], [8.24, 3.22, 9.5], [9.55, 8.25, 4.31], [11.35, 13.72, 7.21], [5.15, 6.33, 5.15], [7.46, 11.18, 1.85], [7.64, 11.98, 8.91], [2.16, 4.64, 11.66], [4.88, 13.0, 3.39], [11.58, 12.62, 0.34], [14.41, 14.79, 1.33], [1.84, 11.0, 5.12], [5.3, 4.11, 1.75], [4.54, 10.11, 6.91], [11.95, 2.68, 11.71], [1.6, 13.73, 13.09], [14.67, 5.12, 10.16], [2.3, 14.18, 2.75], [14.33, 5.33, 14.56], [3.95, 13.75, 9.54], [1.78, 8.23, 4.48], [8.06, 14.78, 8.91], [12.38, 5.59, 6.74], [15.09, 8.28, 11.91], [7.26, 0.53, 11.43], [0.3, 11.43, 1.44], [7.39, 7.09, 0.55], [1.92, 5.69, 15.09], [9.85, 14.35, 12.27], [8.99, 12.99, 14.67], [14.33, 11.35, 5.67], [1.61, 4.75, 4.56], [1.53, 8.89, 0.83], [7.41, 7.23, 11.04], [10.09, 10.72, 11.86], [13.46, 14.79, 3.93], [6.55, 0.04, 1.46], [0.17, 14.93, 7.16]]}}, "density": {"method": "The volume that VASP's r²SCAN+rVV10 gave after the learned potential's quench.", "known_error": "It was about 4% under the measured density in 32 chalcogenide glasses and films.", "g_per_cm3": 5.31}, "thermal_conductivity": {"method": "Calculated by the harmonic theory of Allen and Feldman, in r²SCAN+rVV10 without spin, by our plane-wave PAW DFT code. That relaxed the cell's atoms again at its volume, to 0.003 eV/Å, and found its force constants by perturbation theory, at 300 eV and Γ. They were interpolated to 4×4×4 wavevectors. The long-ranged forces of the Born charges are left out in this cell, and the levels there are smeared by 0.05 eV. A mode's diffusivity sums its couplings to the others by the heat flux, and we gave that sum's delta function a Gaussian's standard deviation of 0.28 meV, which is four spacings of the lower half of the modes. The modes have Bose–Einstein statistics, and the structure is frozen at every temperature. Anharmonicity, the long free paths of sound waves, any electrons' heat and a film's interfaces are left out.", "known_error": "It usually reads low, and it failed its check on changes. For about 35 chalcogenide glasses and films at room temperature, it gave a median of about 0.75 of the measured value, and 0.6 to 1.15 for eight in ten. Most bulk selenides read about 0.7, as did Ge₂Sb₂Te₅, the best-measured film, while one laboratory's films and two Te-rich glasses mostly read high. It followed the changes among bulk Ge–Ga–Se glasses, but among like tellurides it did worse than assuming none. Other temperatures are unchecked, and many such glasses soften or crystallise below 600 K.", "cautions": ["Some of these results are doubtful; see the notes after them."], "at_300_k_w_per_m_k": 0.124, "along_x_y_and_z_at_300_k_w_per_m_k": [0.115, 0.134, 0.123], "by_temperature_w_per_m_k": {"100 K": 0.118, "150 K": 0.122, "200 K": 0.123, "250 K": 0.124, "300 K": 0.124, "400 K": 0.124, "500 K": 0.125, "600 K": 0.125}, "notes_on_the_results": {"cautions": ["In this cell, some interpolated modes away from Γ are imaginary, and are left out.", "In this cell, halving or doubling the Gaussian changes the value at 300 K by 12%.", "In this cell, halving or doubling the Gaussian changes the value at 100 K by 13%.", "Its response to a field was very uneven, or off by over 10% by the program's estimate, so it was run again without the field."]}}, "run_times": ["r²SCAN+rVV10 relaxation, perturbation theory with a field and Allen–Feldman sums in our DFT code (100 atoms): 3,368 s on 16 vCPUs (AMD EPYC).", "r²SCAN+rVV10 relaxation, perturbation theory and Allen–Feldman sums in our DFT code (100 atoms): 3,003 s on 16 vCPUs (AMD EPYC)."]}